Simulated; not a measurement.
{"formula": "GaAs", "space_group": "F-43m", "property": "sound speeds, the Debye temperature, and rough estimates of the thermal conductivity", "method": {"name": "Christoffel's equation for sound, starting from the crystal as relaxed in LAK", "program": "VASP 6.6.1", "run_in": "LAK", "by_quantity": ["Debye temperature, longitudinal speed of sound, transverse speed of sound: LAK, from the elastic constants"], "in_general": "The elastic constants, from strained cells in the ground state's own method, give the speeds and the Debye temperature. Cahill's model gives the conductivity of a glass, and Slack's formula a rough one for the crystal, with no scattering calculated and the anharmonicity guessed from Poisson's ratio. In our test on 51 measured crystals, with r²SCAN's elastic constants, Slack's was typically off by a factor of 2.6, either way. The ground state's own program gives the stresses. Our own scripts fit the elastic constants to them, and apply the published formulas."}, "values": {"longitudinal_sound_speed_of_a_polycrystal_in_km/s": 5.13, "shear_sound_speed_of_a_polycrystal_in_km/s": 3.17, "Debye_mean_of_the_sound_speeds_in_km/s": 3.47, "highest_sound_speed_in_any_direction_in_km/s": 5.44, "lowest_sound_speed_in_any_direction_in_km/s": 2.69, "acoustic_impedance_of_a_polycrystal_in_MRayl": 25.8, "Debye_temperature_from_the_elastic_constants_in_K": 359, "least_lattice_thermal_conductivity_at_300_K_by_Cahill's_model_in_W/(m_K)": 0.71, "lattice_thermal_conductivity_at_300_K_by_Slack's_formula_in_W/(m_K)": 42.2}, "structure": {"cell": {"a": 5.758}, "sites": [["Ga", "4a", 0, 0, 0], ["As", "4c", 0.25, 0.25, 0.25]], "relaxed_in": "LAK", "starting_structure": "a measured one from the Crystallography Open Database"}, "notes_on_the_results": {"notes": ["Sound, from the elastic constants by VASP's LAK: in a polycrystal 5.13 km/s lengthwise and 3.17 in shear, from a bulk modulus of 65.4 GPa, a shear modulus of 50.5 GPa and a density of 5.03 g/cm³. Its acoustic impedance is 25.8 MRayl.", "The three waves' speeds in km/s are 4.76, 3.53 and 3.53 along a. Over all directions they range from 2.69 to 5.44.", "Debye temperature: 359 K, from a mean speed of 3.47 km/s, which is over the single crystal's directions and weights the slowest waves most.", "Cahill's model gives 0.71 W/(m K) at 300 K for the conductivity that its lattice would have as a glass, which is roughly the least that it could have.", "Slack's formula gives 42 W/(m K) at 300 K, for 2 atoms in the primitive cell and a Grüneisen parameter of 1.26, which is only guessed from Poisson's ratio, 0.19. No scattering of phonons was calculated."]}, "run_times": {"this_calculation": ["The learned potential PET-OMat, finite-difference Hessian to precondition DFT's relaxation, 2 runs (2 atoms): 9 s each on 4 vCPUs (AMD EPYC).", "VASP, LAK relaxation in a fixed cell for the elastic constants, 2 runs (2 atoms, 7×7×7 k-mesh, 3 steps): 70 to 78 s each on 4 vCPUs (Intel Xeon).", "Together these used 11 vCPU-minutes."]}}